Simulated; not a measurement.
{"formula": "C8H4O4Sn", "space_group": "C2", "property": "infrared spectrum", "method": {"name": "r²SCAN+rVV10, from the harmonic vibrations at Γ and the Born charges, with the response to a field in r²SCAN", "program": "dft", "known_error": "In our tests of r²SCAN on 200 measured infrared and Raman lines of 41 crystals, half of the frequencies were within 1.6% and nine in ten within 7%, soft ones worst, but no intensity was compared with a measurement."}, "notes": ["By symmetry, the optical modes are 50A + 49B, seen in both Raman and infrared spectra.", "Only a few kinds of bond are examined in naming a mode's motion, so it may also stretch others.", "The lines are at their harmonic, transverse frequencies. Stability away from Γ wasn't calculated. Intensities are areas, averaged over directions and for a mole of the formula as it's written. A relative one has the largest as 100. Brackets give the direction of the field that is absorbed. Only the main shares of the kinetic energy are given.", "Harmonic stretches of bonds to H lie several per cent above the real ones.", "The values leave out spin–orbit coupling.", "The remaining notes are on the crystal's structure and ground state.", "The gap in r²SCAN+rVV10 is typically 20 to 30% too narrow, by our tests."], "structure": {"cell": {"a": 14.114, "b": 4.783, "c": 12.671, "beta": 118.56}, "sites": [["Sn", "4c", 0.1362, -0.0147, 0.045], ["H", "4c", 0.0849, 0.0389, 0.6417], ["H", "4c", 0.0999, 0.2273, 0.473], ["H", "4c", 0.2079, 0.6442, 0.296], ["H", "4c", 0.247, 0.0349, 0.4395], ["C", "4c", 0.0199, 0.3993, 0.1557], ["C", "4c", 0.02, 0.9506, 0.6536], ["C", "4c", 0.0401, 0.6277, 0.244], ["C", "4c", 0.0428, 0.739, 0.7377], ["C", "4c", 0.0839, 0.057, 0.4101], ["C", "4c", 0.1445, 0.7332, 0.3102], ["C", "4c", 0.1572, 0.6424, 0.8043], ["C", "4c", 0.1663, 0.9492, 0.3916], ["O", "4c", 0.0736, 0.2927, 0.8946], ["O", "4c", 0.0969, 0.3326, 0.1366], ["O", "4c", 0.1935, 0.4832, 0.7549], ["O", "4c", 0.2189, 0.742, 0.9101]], "relaxed_in": "r²SCAN+rVV10", "starting_structure": "a measured one from the Crystallography Open Database"}, "values": {"infrared_active_lines": 99, "strongest_line_cm-1": 1572, "its_intensity_km_per_mol": 1343, "total_intensity_km_per_mol": 5230, "highest_polar_longitudinal_frequency_cm-1": 3208, "lines": [{"frequency_cm-1": 49, "symmetry": "B (⊥ b)", "relative_intensity": 0, "raman_active": true, "kinetic_energy": "C 46%, O 45%"}, {"frequency_cm-1": 67, "symmetry": "A (∥ b)", "relative_intensity": 0, "raman_active": true, "kinetic_energy": "C 37%, O 35%, Sn 23%", "motion": "turns C₈H₄O₄ groups"}, {"frequency_cm-1": 76, "symmetry": "A (∥ b)", "relative_intensity": 0, "raman_active": true, "kinetic_energy": "Sn 69%, C 15%"}, {"frequency_cm-1": 77, "symmetry": "B (⊥ b)", "relative_intensity": 1, "raman_active": true, "kinetic_energy": "Sn 68%, O 25%"}, {"frequency_cm-1": 80, "symmetry": "A (∥ b)", "relative_intensity": 0, "raman_active": true, "kinetic_energy": "O 50%, C 27%, Sn 22%"}, {"frequency_cm-1": 90, "symmetry": "A (∥ b)", "relative_intensity": 0, "raman_active": true, "kinetic_energy": "O 43%, C 41%"}, {"frequency_cm-1": 92, "symmetry": "B (⊥ b)", "relative_intensity": 0, "raman_active": true, "kinetic_energy": "C 52%, O 31%"}, {"frequency_cm-1": 107, "symmetry": "B (⊥ b)", "relative_intensity": 0, "raman_active": true, "kinetic_energy": "C 46%, O 43%", "motion": "turns C₈H₄O₄ groups"}, {"frequency_cm-1": 107, "symmetry": "A (∥ b)", "relative_intensity": 0, "raman_active": true, "kinetic_energy": "O 41%, C 40%, Sn 16%"}, {"frequency_cm-1": 116, "symmetry": "B (⊥ b)", "relative_intensity": 3, "raman_active": true, "kinetic_energy": "C 50%, Sn 23%, O 20%"}, {"frequency_cm-1": 119, "symmetry": "A (∥ b)", "relative_intensity": 2, "raman_active": true, "kinetic_energy": "C 50%, O 40%", "motion": "turns C₈H₄O₄ groups"}, {"frequency_cm-1": 129, "symmetry": "B (⊥ b)", "relative_intensity": 0, "raman_active": true, "kinetic_energy": "O 53%, C 40%", "motion": "turns C₈H₄O₄ groups"}, {"frequency_cm-1": 144, "symmetry": "A (∥ b)", "relative_intensity": 0, "raman_active": true, "kinetic_energy": "O 45%, C 29%, Sn 23%"}, {"frequency_cm-1": 148, "symmetry": "B (⊥ b)", "relative_intensity": 3, "raman_active": true, "kinetic_energy": "O 45%, Sn 38%, C 16%"}, {"frequency_cm-1": 149, "symmetry": "A (∥ b)", "relative_intensity": 1, "raman_active": true, "kinetic_energy": "Sn 35%, O 30%, C 30%"}, {"frequency_cm-1": 155, "symmetry": "B (⊥ b)", "relative_intensity": 4, "raman_active": true, "kinetic_energy": "O 47%, C 33%", "motion": "bends C₈H₄O₄ groups"}, {"frequency_cm-1": 171, "symmetry": "A (∥ b)", "relative_intensity": 0, "raman_active": true, "kinetic_energy": "C 45%, O 41%", "motion": "bends C₈H₄O₄ groups"}, {"frequency_cm-1": 179, "symmetry": "B (⊥ b)", "relative_intensity": 1, "raman_active": true, "kinetic_energy": "O 61%, C 23%", "motion": "bends C₈H₄O₄ groups"}, {"frequency_cm-1": 200, "symmetry": "A (∥ b)", "relative_intensity": 0, "raman_active": true, "kinetic_energy": "O 55%, C 35%", "motion": "bends C₈H₄O₄ groups"}, {"frequency_cm-1": 205, "symmetry": "A (∥ b)", "relative_intensity": 1, "raman_active": true, "kinetic_energy": "C 35%, O 35%, Sn 27%"}, {"frequency_cm-1": 216, "symmetry": "B (⊥ b)", "relative_intensity": 2, "raman_active": true, "kinetic_energy": "O 45%, C 33%, Sn 20%", "motion": "bends C₈H₄O₄ groups"}, {"frequency_cm-1": 237, "symmetry": "B (⊥ b)", "relative_intensity": 0, "raman_active": true, "kinetic_energy": "O 56%, C 33%", "motion": "bends C₈H₄O₄ groups"}, {"frequency_cm-1": 243, "symmetry": "A (∥ b)", "relative_intensity": 2, "raman_active": true, "kinetic_energy": "O 56%, C 36%", "motion": "bends C₈H₄O₄ groups"}, {"frequency_cm-1": 246, "symmetry": "A (∥ b)", "relative_intensity": 1, "raman_active": true, "kinetic_energy": "O 61%, C 32%", "motion": "bends C₈H₄O₄ groups"}, {"frequency_cm-1": 261, "symmetry": "B (⊥ b)", "relative_intensity": 0, "raman_active": true, "kinetic_energy": "O 59%, C 36%", "motion": "bends C₈H₄O₄ groups"}, {"frequency_cm-1": 301, "symmetry": "B (⊥ b)", "relative_intensity": 3, "raman_active": true, "kinetic_energy": "O 46%, C 45%", "motion": "bends C₈H₄O₄ groups"}, {"frequency_cm-1": 312, "symmetry": "A (∥ b)", "relative_intensity": 0, "raman_active": true, "kinetic_energy": "C 46%, O 43%", "motion": "bends C₈H₄O₄ groups"}, {"frequency_cm-1": 379, "symmetry": "A (∥ b)", "relative_intensity": 0, "raman_active": true, "kinetic_energy": "C 46%, O 45%", "motion": "bends C₈H₄O₄ groups"}, {"frequency_cm-1": 384, "symmetry": "B (⊥ b)", "relative_intensity": 0, "raman_active": true, "kinetic_energy": "C 50%, O 39%", "motion": "bends C₈H₄O₄ groups"}, {"frequency_cm-1": 407, "symmetry": "A (∥ b)", "relative_intensity": 0, "raman_active": true, "kinetic_energy": "O 58%, C 34%", "motion": "bends C₈H₄O₄ groups"}, {"frequency_cm-1": 412, "symmetry": "B (⊥ b)", "relative_intensity": 14, "raman_active": true, "kinetic_energy": "O 62%, C 34%", "motion": "bends C₈H₄O₄ groups"}, {"frequency_cm-1": 438, "symmetry": "A (∥ b)", "relative_intensity": 0, "raman_active": true, "kinetic_energy": "C 71%, H 18%", "motion": "bends C₈H₄O₄ groups"}, {"frequency_cm-1": 439, "symmetry": "B (⊥ b)", "relative_intensity": 0, "raman_active": true, "kinetic_energy": "C 74%, H 20%", "motion": "bends C₈H₄O₄ groups"}, {"frequency_cm-1": 475, "symmetry": "B (⊥ b)", "relative_intensity": 7, "raman_active": true, "kinetic_energy": "O 57%, C 38%", "motion": "bends C₈H₄O₄ groups"}, {"frequency_cm-1": 475, "symmetry": "A (∥ b)", "relative_intensity": 7, "raman_active": true, "kinetic_energy": "O 57%, C 39%", "motion": "bends C₈H₄O₄ groups"}, {"frequency_cm-1": 572, "symmetry": "A (∥ b)", "relative_intensity": 0, "raman_active": true, "kinetic_energy": "O 54%, C 42%", "motion": "bends C₈H₄O₄ groups"}, {"frequency_cm-1": 572, "symmetry": "B (⊥ b)", "relative_intensity": 4, "raman_active": true, "kinetic_energy": "O 54%, C 42%", "motion": "bends C₈H₄O₄ groups"}, {"frequency_cm-1": 596, "symmetry": "B (⊥ b)", "relative_intensity": 0, "raman_active": true, "kinetic_energy": "C 61%, O 21%, H 17%", "motion": "bends C₈H₄O₄ groups"}, {"frequency_cm-1": 598, "symmetry": "A (∥ b)", "relative_intensity": 0, "raman_active": true, "kinetic_energy": "C 63%, O 20%, H 17%", "motion": "bends C₈H₄O₄ groups"}, {"frequency_cm-1": 667, "symmetry": "B (⊥ b)", "relative_intensity": 4, "raman_active": true, "kinetic_energy": "C 77%, O 16%", "motion": "bends C₈H₄O₄ groups"}, {"frequency_cm-1": 668, "symmetry": "A (∥ b)", "relative_intensity": 2, "raman_active": true, "kinetic_energy": "C 77%, O 17%", "motion": "bends C₈H₄O₄ groups"}, {"frequency_cm-1": 705, "symmetry": "A (∥ b)", "relative_intensity": 0, "raman_active": true, "kinetic_energy": "C 63%, O 33%", "motion": "bends C₈H₄O₄ groups"}, {"frequency_cm-1": 707, "symmetry": "B (⊥ b)", "relative_intensity": 8, "raman_active": true, "kinetic_energy": "C 63%, O 32%", "motion": "bends C₈H₄O₄ groups"}, {"frequency_cm-1": 714, "symmetry": "B (⊥ b)", "relative_intensity": 5, "raman_active": true, "kinetic_energy": "C 69%, H 23%", "motion": "bends C₈H₄O₄ groups"}, {"frequency_cm-1": 716, "symmetry": "A (∥ b)", "relative_intensity": 5, "raman_active": true, "kinetic_energy": "C 69%, H 24%", "motion": "bends C₈H₄O₄ groups"}, {"frequency_cm-1": 770, "symmetry": "B (⊥ b)", "relative_intensity": 1, "raman_active": true, "kinetic_energy": "C 76%", "motion": "bends C₈H₄O₄ groups"}, {"frequency_cm-1": 771, "symmetry": "A (∥ b)", "relative_intensity": 4, "raman_active": true, "kinetic_energy": "C 76%", "motion": "bends C₈H₄O₄ groups"}, {"frequency_cm-1": 792, "symmetry": "B (⊥ b)", "relative_intensity": 7, "raman_active": true, "kinetic_energy": "C 52%, H 41%", "motion": "bends C₈H₄O₄ groups"}, {"frequency_cm-1": 793, "symmetry": "A (∥ b)", "relative_intensity": 2, "raman_active": true, "kinetic_energy": "H 48%, C 47%", "motion": "bends C₈H₄O₄ groups"}, {"frequency_cm-1": 816, "symmetry": "A (∥ b)", "relative_intensity": 0, "raman_active": true, "kinetic_energy": "C 68%, H 26%", "motion": "bends C₈H₄O₄ groups"}, {"frequency_cm-1": 816, "symmetry": "B (⊥ b)", "relative_intensity": 0, "raman_active": true, "kinetic_energy": "C 65%, H 30%", "motion": "bends C₈H₄O₄ groups"}, {"frequency_cm-1": 844, "symmetry": "B (⊥ b)", "relative_intensity": 3, "raman_active": true, "kinetic_energy": "O 52%, C 45%", "motion": "stretches C–C symmetrically"}, {"frequency_cm-1": 850, "symmetry": "A (∥ b)", "relative_intensity": 0, "raman_active": true, "kinetic_energy": "O 50%, C 47%"}, {"frequency_cm-1": 878, "symmetry": "A (∥ b)", "relative_intensity": 0, "raman_active": true, "kinetic_energy": "O 49%, C 45%", "motion": "bends C₈H₄O₄ groups"}, {"frequency_cm-1": 880, "symmetry": "B (⊥ b)", "relative_intensity": 6, "raman_active": true, "kinetic_energy": "C 48%, O 46%", "motion": "bends C₈H₄O₄ groups"}, {"frequency_cm-1": 897, "symmetry": "B (⊥ b)", "relative_intensity": 0, "raman_active": true, "kinetic_energy": "H 61%, C 37%", "motion": "bends C₈H₄O₄ groups"}, {"frequency_cm-1": 901, "symmetry": "A (∥ b)", "relative_intensity": 0, "raman_active": true, "kinetic_energy": "H 61%, C 36%", "motion": "bends C₈H₄O₄ groups"}, {"frequency_cm-1": 983, "symmetry": "A (∥ b)", "relative_intensity": 0, "raman_active": true, "kinetic_energy": "H 71%, C 29%", "motion": "bends C₈H₄O₄ groups"}, {"frequency_cm-1": 992, "symmetry": "B (⊥ b)", "relative_intensity": 0, "raman_active": true, "kinetic_energy": "H 72%, C 28%", "motion": "bends C₈H₄O₄ groups"}, {"frequency_cm-1": 1017, "symmetry": "B (⊥ b)", "relative_intensity": 0, "raman_active": true, "kinetic_energy": "H 75%, C 24%", "motion": "bends C₈H₄O₄ groups"}, {"frequency_cm-1": 1018, "symmetry": "A (∥ b)", "relative_intensity": 0, "raman_active": true, "kinetic_energy": "H 75%, C 25%", "motion": "bends C₈H₄O₄ groups"}, {"frequency_cm-1": 1061, "symmetry": "A (∥ b)", "relative_intensity": 0, "raman_active": true, "kinetic_energy": "C 63%, H 36%", "motion": "stretches C–C symmetrically"}, {"frequency_cm-1": 1062, "symmetry": "B (⊥ b)", "relative_intensity": 1, "raman_active": true, "kinetic_energy": "C 64%, H 35%", "motion": "stretches C–C symmetrically"}, {"frequency_cm-1": 1105, "symmetry": "B (⊥ b)", "relative_intensity": 2, "raman_active": true, "kinetic_energy": "C 65%, H 23%"}, {"frequency_cm-1": 1106, "symmetry": "A (∥ b)", "relative_intensity": 0, "raman_active": true, "kinetic_energy": "C 68%, H 18%"}, {"frequency_cm-1": 1159, "symmetry": "B (⊥ b)", "relative_intensity": 0, "raman_active": true, "kinetic_energy": "C 43%, H 43%"}, {"frequency_cm-1": 1163, "symmetry": "A (∥ b)", "relative_intensity": 2, "raman_active": true, "kinetic_energy": "H 49%, C 39%"}, {"frequency_cm-1": 1179, "symmetry": "A (∥ b)", "relative_intensity": 0, "raman_active": true, "kinetic_energy": "H 75%, C 21%", "motion": "bends C₈H₄O₄ groups"}, {"frequency_cm-1": 1181, "symmetry": "B (⊥ b)", "relative_intensity": 0, "raman_active": true, "kinetic_energy": "H 57%, C 33%", "motion": "bends C₈H₄O₄ groups"}, {"frequency_cm-1": 1186, "symmetry": "A (∥ b)", "relative_intensity": 0, "raman_active": true, "kinetic_energy": "C 46%, H 40%"}, {"frequency_cm-1": 1189, "symmetry": "B (⊥ b)", "relative_intensity": 0, "raman_active": true, "kinetic_energy": "H 62%, C 30%", "motion": "bends C₈H₄O₄ groups"}, {"frequency_cm-1": 1289, "symmetry": "A (∥ b)", "relative_intensity": 0, "raman_active": true, "kinetic_energy": "H 63%, C 35%", "motion": "bends C₈H₄O₄ groups"}, {"frequency_cm-1": 1290, "symmetry": "B (⊥ b)", "relative_intensity": 1, "raman_active": true, "kinetic_energy": "H 62%, C 37%", "motion": "bends C₈H₄O₄ groups"}, {"frequency_cm-1": 1366, "symmetry": "A (∥ b)", "relative_intensity": 0, "raman_active": true, "kinetic_energy": "C 96%", "motion": "stretches C–C antisymmetrically"}, {"frequency_cm-1": 1366, "symmetry": "B (⊥ b)", "relative_intensity": 2, "raman_active": true, "kinetic_energy": "C 96%", "motion": "stretches C–C antisymmetrically"}, {"frequency_cm-1": 1384, "symmetry": "B (⊥ b)", "relative_intensity": 14, "raman_active": true, "kinetic_energy": "C 71%, O 25%", "motion": "stretches C–O"}, {"frequency_cm-1": 1387, "symmetry": "A (∥ b)", "relative_intensity": 33, "raman_active": true, "kinetic_energy": "C 72%, O 24%", "motion": "stretches C–O"}, {"frequency_cm-1": 1398, "symmetry": "B (⊥ b)", "relative_intensity": 64, "raman_active": true, "kinetic_energy": "C 67%, O 26%", "motion": "stretches C–O"}, {"frequency_cm-1": 1427, "symmetry": "A (∥ b)", "relative_intensity": 10, "raman_active": true, "kinetic_energy": "C 65%, O 27%", "motion": "stretches C–O"}, {"frequency_cm-1": 1462, "symmetry": "B (⊥ b)", "relative_intensity": 0, "raman_active": true, "kinetic_energy": "C 60%, H 39%", "motion": "stretches C–C"}, {"frequency_cm-1": 1468, "symmetry": "A (∥ b)", "relative_intensity": 0, "raman_active": true, "kinetic_energy": "C 59%, H 39%"}, {"frequency_cm-1": 1505, "symmetry": "A (∥ b)", "relative_intensity": 0, "raman_active": true, "kinetic_energy": "C 70%, H 26%", "motion": "stretches C–C"}, {"frequency_cm-1": 1508, "symmetry": "B (⊥ b)", "relative_intensity": 3, "raman_active": true, "kinetic_energy": "C 68%, H 31%", "motion": "stretches C–C"}, {"frequency_cm-1": 1530, "symmetry": "A (∥ b)", "relative_intensity": 0, "raman_active": true, "kinetic_energy": "C 73%, O 22%", "motion": "stretches C–O antisymmetrically"}, {"frequency_cm-1": 1572, "symmetry": "B (⊥ b)", "relative_intensity": 100, "raman_active": true, "kinetic_energy": "C 72%, O 27%", "motion": "stretches C–O antisymmetrically"}, {"frequency_cm-1": 1586, "symmetry": "B (⊥ b)", "relative_intensity": 10, "raman_active": true, "kinetic_energy": "C 75%, O 21%", "motion": "stretches C–O antisymmetrically"}, {"frequency_cm-1": 1587, "symmetry": "A (∥ b)", "relative_intensity": 14, "raman_active": true, "kinetic_energy": "C 72%, O 26%", "motion": "stretches C–O antisymmetrically"}, {"frequency_cm-1": 1606, "symmetry": "A (∥ b)", "relative_intensity": 7, "raman_active": true, "kinetic_energy": "C 87%", "motion": "stretches C–C"}, {"frequency_cm-1": 1614, "symmetry": "B (⊥ b)", "relative_intensity": 2, "raman_active": true, "kinetic_energy": "C 84%", "motion": "stretches C–C"}, {"frequency_cm-1": 1630, "symmetry": "A (∥ b)", "relative_intensity": 0, "raman_active": true, "kinetic_energy": "C 90%", "motion": "stretches C–C antisymmetrically"}, {"frequency_cm-1": 1630, "symmetry": "B (⊥ b)", "relative_intensity": 2, "raman_active": true, "kinetic_energy": "C 90%", "motion": "stretches C–C antisymmetrically"}, {"frequency_cm-1": 3152, "symmetry": "A (∥ b)", "relative_intensity": 0, "raman_active": true, "kinetic_energy": "H 92%", "motion": "stretches C–H"}, {"frequency_cm-1": 3155, "symmetry": "B (⊥ b)", "relative_intensity": 0, "raman_active": true, "kinetic_energy": "H 92%", "motion": "stretches C–H"}, {"frequency_cm-1": 3181, "symmetry": "B (⊥ b)", "relative_intensity": 0, "raman_active": true, "kinetic_energy": "H 92%", "motion": "stretches C–H"}, {"frequency_cm-1": 3181, "symmetry": "A (∥ b)", "relative_intensity": 0, "raman_active": true, "kinetic_energy": "H 92%", "motion": "stretches C–H"}, {"frequency_cm-1": 3193, "symmetry": "B (⊥ b)", "relative_intensity": 0, "raman_active": true, "kinetic_energy": "H 92%", "motion": "stretches C–H"}, {"frequency_cm-1": 3194, "symmetry": "A (∥ b)", "relative_intensity": 0, "raman_active": true, "kinetic_energy": "H 92%", "motion": "stretches C–H"}, {"frequency_cm-1": 3208, "symmetry": "B (⊥ b)", "relative_intensity": 0, "raman_active": true, "kinetic_energy": "H 92%", "motion": "stretches C–H"}, {"frequency_cm-1": 3208, "symmetry": "A (∥ b)", "relative_intensity": 0, "raman_active": true, "kinetic_energy": "H 92%", "motion": "stretches C–H"}]}, "ground_state": {"method": "r²SCAN+rVV10", "program": "dft", "energy_above_hull_meV_per_atom": 233, "magnetic_order": "none"}, "notes_on_the_results": {"notes": ["The Born charges, as means over directions and each element's atoms, are 2.94 for Sn, 0.12 for H, 0.36 for C and −1.56 for O. A line's dipole needn't follow from the mean Born charges, since their principal values run from −0.96 to 2.86 for C and from −3.27 to −0.44 for O."]}, "run_times": {"this_property": ["r²SCAN+rVV10 finite-difference Γ-point phonons with their ground state (34 atoms, 48 k-points): 7.3 min on 16 vCPUs (AMD EPYC).", "r²SCAN DFPT permittivity and Born charges with their ground state (34 atoms, 48 k-points, further k-points of its own for the field's response): 14 s on 16 vCPUs (AMD EPYC).", "Together these used 2.0 vCPU-hours."]}}